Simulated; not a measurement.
{"formula": "Ca3NF3", "space_group": "Pm-3m", "property": "orbital make-up of the electronic states", "method": {"name": "r²SCAN, with Löwdin's projections of the states", "program": "our DFT code", "known_error": "In our tests on 61 crystals, our DFT code and VASP agreed within 0.05 eV on a centre and 1 point on a share nine times in ten, but another choice of orbitals often changes a share by 10 to 60% of itself, and typically moves a centre by 0.1 eV, or by 0.3 for an early metal's d and 0.7 for a metal's p."}, "notes": ["Our DFT code projects the states on free atoms' orbitals, made orthogonal by Löwdin's method, and our own script averages over energy, so counts and shares are approximate.", "A shell's centre is the mean energy of the middle 80% of its filled states, over all its element's atoms, and its marks are the means around their 10% and 90% points. Its count includes its share of the bonds, so a formally empty shell has one too.", "What a shell has below the lowest energy that is counted, as in the 2s bands of N, O and F, is left out, so its count can be short.", "Energies are from the valence-band top, and states are counted down to −12 eV. A shell may have gaps between its marks, so its centre is a mean and needn't be a level. Weight in a distant band can pull a mark far out, and the centre too.", "The shares of the highest filled and the lowest empty state are means over any states that are degenerate with them. Those within 0.3 eV can differ, since a flatter band nearby can outweigh that state.", "The empty d shell of Ca is projected on for the shares, and not for the counts.", "The d shell of Ca is wide enough to take in part of the neighbours' states, so its weight in the filled states can be too high.", "The remaining notes are on the crystal's structure and ground state.", "The gap in r²SCAN is typically 20 to 30% too narrow, by our tests."], "caution": "Some of these results are doubtful; see the notes after them.", "values": {"filled_shells": {"N 2p": {"electrons_per_atom": 5.0, "centre_eV": -1.05, "lower_mark_eV": -1.7, "upper_mark_eV": -0.4}, "F 2p": {"electrons_per_atom": 5.8, "centre_eV": -6.06, "lower_mark_eV": -6.5, "upper_mark_eV": -5.5}}, "shares_within_0.3_eV_of_the_valence_band_top_percent": {"N 2p": 86, "Ca 3d": 7, "F 2p": 1, "the rest": 6}, "shares_within_0.3_eV_of_the_conduction_band_bottom_percent": {"Ca 3d": 41, "N 2p": 1, "F 2p": 1, "the rest": 57}, "shares_of_the_highest_filled_state_percent": {"N 2p": 93, "F 2p": 1, "the rest": 6}, "shares_of_the_lowest_empty_state_percent": {"Ca 3d": 11, "the rest": 89}}, "structure": {"cell": {"a": 4.78}, "sites": [["Ca", "3c", 0, 0.5, 0.5], ["N", "1b", 0.5, 0.5, 0.5], ["F", "3d", 0.5, 0, 0]], "relaxed_in": "r²SCAN", "starting_structure": "a calculated one, made by putting other elements into a structure from the Materials Project or the Crystallography Open Database and relaxing it with the learned potential PET-OMat"}, "ground_state": {"method": "r²SCAN", "program": "our DFT code", "energy_above_hull_meV_per_atom": 33, "magnetic_order": "none"}, "notes_on_the_results": {"notes": ["The rest of the states lies in shells that aren't named, such as most elements' outer s, or in no orbital, as between the atoms. At the conduction-band bottom it is so large that the named shells are a poor description. Most metals' empty p shells aren't projected on, so their neighbours' counts and shares take in part of that weight."]}, "run_times": {"this_property": ["Our DFT code, r²SCAN single point with density of states, 2 runs (7 atoms, 6×6×6 k-mesh, 12×12×12 k-mesh for the density of states): 9 s each on 4 vCPUs (AMD EPYC).", "Of these, the runs added for the analysis of the shells (methods run: r²SCAN) used 36 vCPU-seconds.", "Of these, the runs added for the analysis of the band edges (methods run: r²SCAN) used 36 vCPU-seconds.", "A calculation may also rest on runs that weren't added for it."]}}